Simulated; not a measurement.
{"formula": "Li4Cr3Ti2V3O16", "space_group": "P1", "property": "relaxed structure and formation energy", "method": {"name": "r²SCAN+U (U = 1 eV on Cr, 1.4 eV on Ti and 1 eV on V)", "program": "dft", "known_error": "On oxides and halides with a U in our tests, it missed measured formation enthalpies by 0.03 eV per atom and volumes by 1% on average. Its competing phases and elements may have used any of our builds. Put on one zero, their energies agreed within 0.13 meV per atom in nine of ten, but about one magnetic run in fifty ended in another state."}, "notes": ["A learned potential took the relaxation's first steps, and DFT finished it. No distortion of lower symmetry was looked for, except any that an order of spins or orbitals brings, so the crystal may be unstable against one.", "The hull is built from a list of measured and predicted phases of these elements, in the same method. Most of those were relaxed by a learned potential and then loosely by DFT, which in a few left the potential's cell as it was.", "The energies of the metals with a U, and of O₂, F₂ and Cl₂, each have a shift that is fitted to measured formation enthalpies.", "A label such as Li1 counts that element's sites, in the structure's order.", "The formation energy is relative to bcc Li, Cr's fitted energy, Ti's fitted energy, V's fitted energy and O₂'s fitted energy.", "Its gap is called direct or indirect in the zone of the magnetic cell, which is twice as large as the crystal's primitive cell and folds its bands.", "In our tests on oxides, the gap in r²SCAN with a U missed measured ones by 0.5 eV on average, and was about as often too wide as too narrow.", "r²SCAN+U can choose the wrong magnetic order, or give one to a crystal that really has none.", "With a U, an order of the d orbitals can distort a crystal far more than it really does."], "caution": "Some of these results are doubtful; see the notes after them.", "structure": {"cell": {"a": 5.778, "b": 5.808, "c": 9.429, "alpha": 89.63, "beta": 89.33, "gamma": 60.4}, "sites": [["Li", "1a", 0, 0, 0], ["Li", "1a", 0.0023, 0.9992, 0.4987], ["Li", "1a", 0.3472, 0.3312, 0.0976], ["Li", "1a", 0.6786, 0.6669, 0.6008], ["Cr", "1a", 0.1778, 0.6571, 0.7807], ["Cr", "1a", 0.1787, 0.1702, 0.7813], ["Cr", "1a", 0.3481, 0.8303, 0.2804], ["Ti", "1a", 0.3325, 0.3395, 0.499], ["Ti", "1a", 0.6675, 0.6642, 0.9979], ["V", "1a", 0.6622, 0.1715, 0.7716], ["V", "1a", 0.8339, 0.8242, 0.2735], ["V", "1a", 0.8351, 0.3486, 0.2808], ["O", "1a", 0.0042, 0.9924, 0.1879], ["O", "1a", 0.0498, 0.4774, 0.6534], ["O", "1a", 0.1693, 0.1707, 0.3967], ["O", "1a", 0.1739, 0.6673, 0.3996], ["O", "1a", 0.3376, 0.8335, 0.8987], ["O", "1a", 0.362, 0.3219, 0.8888], ["O", "1a", 0.4928, 0.0377, 0.6521], ["O", "1a", 0.4943, 0.4767, 0.653], ["O", "1a", 0.5265, 0.5216, 0.1534], ["O", "1a", 0.5316, 0.9606, 0.1513], ["O", "1a", 0.6703, 0.1771, 0.3966], ["O", "1a", 0.6764, 0.6884, 0.3937], ["O", "1a", 0.8388, 0.8308, 0.8964], ["O", "1a", 0.8406, 0.3328, 0.8983], ["O", "1a", 0.9742, 0.5196, 0.1506], ["O", "1a", 0.9979, 0.0035, 0.687]], "relaxed_in": "r²SCAN+U (U = 1 eV on Cr, 1.4 eV on Ti and 1 eV on V)", "before_relaxation": {"source": "a calculated one from the Materials Project", "space_group": "Cm", "cell": {"a": 10.22, "b": 5.905, "c": 9.549, "beta": 90.28}, "sites": [["Li", "2a", 0, 0, 0], ["Li", "2a", 0.0009, 0, 0.4988], ["Li", "2a", 0.3276, 0, 0.1], ["Li", "2a", 0.6625, 0, 0.603], ["Cr", "2a", 0.8303, 0, 0.2809], ["Cr", "4b", 0.4138, 0.244, 0.7797], ["Ti", "2a", 0.3324, 0, 0.4974], ["Ti", "2a", 0.6674, 0, 0.9961], ["V", "2a", 0.1728, 0, 0.7737], ["V", "4b", 0.0847, 0.2667, 0.2766], ["O", "2a", 0.0036, 0, 0.1889], ["O", "2a", 0.0054, 0, 0.6875], ["O", "2a", 0.1693, 0, 0.3985], ["O", "2a", 0.3226, 0, 0.8884], ["O", "2a", 0.4766, 0, 0.6536], ["O", "2a", 0.5141, 0, 0.1467], ["O", "2a", 0.664, 0, 0.3931], ["O", "2a", 0.8315, 0, 0.8989], ["O", "4b", 0.084, 0.2523, 0.8979], ["O", "4b", 0.2365, 0.2815, 0.1528], ["O", "4b", 0.2559, 0.2188, 0.6515], ["O", "4b", 0.4164, 0.2466, 0.3989]]}}, "values": {"formation_energy_eV_per_atom": -2.622, "energy_above_hull_meV_per_atom": 20, "band_gap_eV": 0.94, "gap_is_direct": true, "least_direct_gap_eV": 0.94, "density_g_per_cm3": 4.15, "volume_Å3_per_atom": 9.83, "magnetic_order": "antiferromagnetic", "kind_of_order_is_decided_in_this_method": false, "net_moment_μB_per_formula_unit": 0.0, "dimensions_of_bonding": 3, "is_polar": true, "nearest_neighbours_Å": {"Li–O": 1.77, "V–O": 1.85, "Ti–O": 1.9, "Cr–O": 1.94}, "neighbours": {"Li1 and Li2": "4 O at 1.77 to 1.94 Å [LiO₄ tetrahedron, angles 95 to 121°]", "Li3 and Li4": "4 O at 1.93 to 1.97 Å [LiO₄ tetrahedron, angles 101 to 115°]", "Cr1, Cr2 and Cr3": "6 O at 1.94 to 2.04 Å [CrO₆ octahedron, angles 80 to 99°]", "Ti1 and Ti2": "6 O at 1.90 to 2.12 Å [TiO₆ octahedron, uneven bonds, angles 75 to 100°]", "V1 and V2": "6 O at 1.85 to 2.13 Å [VO₆ octahedron, uneven bonds, angles 80 to 99°]", "V3": "6 O at 1.97 to 2.02 Å [VO₆ octahedron, angles 80 to 98°]", "O1 and O12": "1 Li at 1.77 to 1.96 Å, 2 V at 1.85 to 2.02 Å and 1 Cr at 1.94 to 1.98 Å", "O2 and O5": "1 Li at 1.93 to 1.94 Å, 2 Cr at 1.97 to 2.03 Å and 1 Ti at 1.91 to 2.02 Å", "O3, O4, O7, O8, O9, O10, O13 and O14": "1 Ti at 1.90 to 2.10 Å, 1 Li at 1.92 to 1.94 Å, 1 V at 1.90 to 2.09 Å and 1 Cr at 1.97 to 2.04 Å", "O6 and O16": "1 V at 1.86 Å, 1 Li at 1.78 to 1.97 Å and 2 Cr at 1.96 to 1.98 Å", "O11 and O15": "1 Li at 1.93 to 1.94 Å, 1 Ti at 1.94 to 2.12 Å and 2 V at 1.93 to 2.13 Å"}, "shortest_distances_of_other_pairs_Å": {"Li–Cr": 2.68, "Li–V": 2.71, "V–V": 2.76, "Cr–V": 2.79, "Cr–Cr": 2.82, "Ti–V": 3.07, "Cr–Ti": 3.1, "Li–Ti": 3.33, "Li–Li": 3.4}, "lowest_mixture_of_other_formulas": [{"formula": "LiCrTiO4", "space_group": "Imma", "share_of_atoms": 0.5, "formation_energy_eV_per_atom": -2.797, "structure_is_from": "the Materials Project"}, {"formula": "V3O5", "space_group": "P-1", "share_of_atoms": 0.191, "formation_energy_eV_per_atom": -2.519, "structure_is_from": "the Materials Project"}, {"formula": "Li3VO4", "space_group": "Pmn2_1", "share_of_atoms": 0.191, "formation_energy_eV_per_atom": -2.5, "structure_is_from": "the Materials Project"}, {"formula": "Cr2O3", "space_group": "R-3c", "share_of_atoms": 0.089, "formation_energy_eV_per_atom": -2.375, "structure_is_from": "the Materials Project"}, {"formula": "V2O3", "space_group": "C2/c", "share_of_atoms": 0.03, "formation_energy_eV_per_atom": -2.517, "structure_is_from": "the Materials Project"}], "energy_above_that_mixture_meV_per_atom": 20}, "notes_on_the_results": {"notes": ["The crystal's relaxation began in space group Cm with 28 atoms in the primitive cell, and didn't keep that symmetry.", "Through its 4 O, each Li shares edges with 0 to 2 Cr and 0 to 2 V, and corners with 1 to 5 Cr, 3 Ti and 1 to 5 V. Through their 6 O, Cr1 and Cr2 each share edges with 1 Li, 2 Cr, 1 Ti and 2 V, and corners with 4 Li and 2 Ti. Through its 6 O, Cr3 shares edges with 1 Li, 1 Ti and 4 V, and corners with 4 Li and 2 Ti. Through its 6 O, Ti1 shares edges with 2 Cr and 1 V, and corners with 6 Li, 2 Cr and 4 V. Through its 6 O, Ti2 shares edges with 1 Cr and 2 V, and corners with 6 Li, 4 Cr and 2 V. Through its 6 O, V1 shares edges with 1 Li, 4 Cr and 1 Ti, and corners with 4 Li and 2 Ti. Through their 6 O, V2 and V3 each share edges with 1 Li, 2 Cr, 1 Ti and 2 V, and corners with 4 Li and 2 Ti.", "No other structure of this formula was found to lie lower.", "The magnetic order is undecided, since the lowest states are too close to rank with confidence.", "The gap depends on the order: in r²SCAN+U and on the same k-points, another state, with a net moment of 1.0 μB per formula unit, has a gap that is 0.18 eV narrower.", "Occupations of the d shells' natural orbitals, out of 1 for each spin, with U = 1 eV on Cr and 1.4 eV on Ti and 1 eV on V: Cr3, majority 0.98, 0.97 × 2, 0.31 × 2 and minority 0.25, 0.24, 0.10 × 2, 0.09; Cr2, majority 0.98, 0.97 × 2, 0.31 × 2 and minority 0.25, 0.24, 0.10, 0.09 × 2; Cr1, majority 0.98, 0.97 × 2, 0.31 × 2 and minority 0.25, 0.24, 0.10, 0.09 × 2; Ti1, 0.30, 0.29, 0.17, 0.15 × 2 in both spins. Other sites are left out.", "The electrons with a U may settle in several states, and this is the lowest that a search found in this cell. The orbitals with a U have less symmetry than the starting structure, and the atoms were free to follow."]}, "run_times": {"relaxation_and_ground_state": ["The learned potential PET-OMat, first guess at the structure, which DFT may not use (28 atoms): 11 s on 4 vCPUs (AMD EPYC).", "r²SCAN+U single point, 75 runs (spin-polarised): from 13 s (28 atoms, 32 k-points) to 9.0 min (56 atoms, 54 k-points, light settings) on 16 vCPUs, summing to 97 min.", "r²SCAN+U single point (28 atoms, 60 k-points, light settings): 42 s on 4 vCPUs (Intel Xeon).", "r²SCAN+U search for the lowest filling of the orbitals, 2 runs (28 atoms, spin-polarised, light settings): 12 min (12 k-points) and 25 min (16 k-points) on 4 vCPUs (Intel Xeon).", "r²SCAN+U search for the lowest filling of the orbitals (56 atoms, 6 k-points, spin-polarised, light settings): 47 s on 16 vCPUs (Intel Xeon).", "r²SCAN+U relaxation, 12 runs (spin-polarised): from 76 s (28 atoms, 60 k-points, 8 steps) to 19 min (56 atoms, 40 k-points, 12 steps) on 16 vCPUs, summing to 86 min.", "r²SCAN+U single point with band energies, 2 runs (56 atoms, 72 k-points, spin-polarised): 2.8 min (bands at 38 k-points) and 5.8 min (bands at 156 k-points) on 16 vCPUs (Intel Xeon).", "Together these used 54 vCPU-hours."]}}